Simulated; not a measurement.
{"series": "Ru through openings in monolayer InSe", "what_changes": "the opening", "about": "These values are gathered from the members' own records, and the series may have further members that aren't given here. A pair of members is compared in the methods that have both. The methods disagree on it if two put it in opposite orders, each by more than any stated margin, and it's otherwise too close to tell if one is within that margin. Signs are counted likewise. A percentage is null where the mean size is within the margin. Agreement between methods doesn't show that they're right.", "quantities": [{"quantity": "the barrier for one neutral atom to pass through, from where it lands on the upper face (0 where it falls into the opening; a low one can hide a deep trap, as it leaves out the energy to get away), in eV", "methods_and_checks": ["Plane-wave PAW DFT in our DFT code, on a neutral, free-standing sheet. r²SCAN+rVV10 (in TaS₂ and NbS₂, rev-vdW-DF2) relaxed the minima and paths, which the learned potential PET-MAD-S 1.6 proposed, and the other functionals are single points at its structures. The barriers are unchecked, as we found no measured one for a metal's passage through a known opening. Against related measurements, mostly on supported sheets or bulk crystals, r²SCAN+rVV10 missed two of our marks. Taking a top under the free atom's energy plus 0.3 eV as passable, it gave 4 of 5 reported outcomes (3 of them inferred with DFT's help), but not the only one that was blocked, Au at bilayer silica. For K on graphene it gave a binding 46% (0.46 eV) stronger, and a height just over 7% lower, than those on graphite, against marks of 25% and 7%. It met our marks on 6 bond lengths in graphene's holes (1.2% off on average; 4 are EXAFS fits of N-doped carbon powders) and on adatoms' sites and magnetism (5 of 6 right, but not Co's site). The search can miss a lower path or minimum. A second one, with other random starts and twice the effort, moved 5 of 58 random cases' barriers by over 0.1 eV: one down by 0.4 eV (53%), and four up by 8 to 14%. Another learned potential led DFT to a barrier over 0.1 eV lower in 2 of 27 (by 4 to 5%), and to such a deeper minimum in 1 of 28 (by 7% of its binding). Cells about twice as large moved 10 barriers by 0.05 eV on average (1.5% of their mean, but 45% of the smallest), and their binding energies by up to 7%, though the cases that depend most on the k-mesh weren't among them. In 4 cases VASP, on the same structures, differed by up to 0.02 eV in the barrier (at most 8%) and up to 0.13 eV in the binding energy (29% of that one)."], "members": [{"member": "no defect", "note": "From above the atom can stop at a height of 4.1 Å, but a way that never rises more than 0.1 eV above that leads on to a minimum that is 1.70 eV lower, in r²SCAN+rVV10 on the coarser k-mesh, if the spin changes freely. So that minimum is taken as the landing. A trap lies on the path, out of which the atom has to climb about 1.4 eV in r²SCAN+rVV10, more than the barrier from above.", "r²SCAN+rVV10": 0.83, "HSE06+rVV10": 0.75, "rev-vdW-DF2": 0.77, "RPBE": 0.94}, {"member": "one Se vacancy in the upper face", "note": "A trap lies on the path, out of which the atom has to climb about 4.2 eV in r²SCAN+rVV10, more than the barrier from above. On the way from below the atom meets a trap, out of which it has to climb about 3.1 eV in r²SCAN+rVV10, more than the barrier from that side. In r²SCAN+rVV10 the cell's moment is 2 μB at the upper landing and 4 at the top, so the barrier assumes that the spin changes freely on the way.", "r²SCAN+rVV10": 1.95, "HSE06+rVV10": 1.8, "rev-vdW-DF2": 1.85, "RPBE": 1.77}], "agreement": {"margin": 0.1, "all methods": {"on_each_member's_sign": {"agree": 2, "disagree": 0}, "on_each_pair's_order": {"agree": 1, "disagree": 0}}, "HSE06+rVV10 against r²SCAN+rVV10": {"on_each_member's_sign": {"agree": 2, "disagree": 0}, "on_each_pair's_order": {"agree": 1, "disagree": 0}, "mean_difference": -0.115, "mean_absolute_difference_as_percent_of_the_mean_size": 8.3, "mean_absolute_difference_in_changes_between_members_as_percent_of_their_mean_size": 6.2}, "rev-vdW-DF2 against r²SCAN+rVV10": {"on_each_member's_sign": {"agree": 2, "disagree": 0}, "on_each_pair's_order": {"agree": 1, "disagree": 0}, "mean_difference": -0.08, "mean_absolute_difference_as_percent_of_the_mean_size": 5.8, "mean_absolute_difference_in_changes_between_members_as_percent_of_their_mean_size": 3.6}, "RPBE against r²SCAN+rVV10": {"on_each_member's_sign": {"agree": 2, "disagree": 0}, "on_each_pair's_order": {"agree": 1, "disagree": 0}, "mean_difference": -0.035, "mean_absolute_difference_as_percent_of_the_mean_size": 10.4, "mean_absolute_difference_in_changes_between_members_as_percent_of_their_mean_size": 25.9}}}, {"quantity": "the atom's binding energy in the deepest minimum that was found at the opening with the sheet's atoms in their places, from the free atom (positive where it binds), in eV", "methods_and_checks": ["Plane-wave PAW DFT in our DFT code, on a neutral, free-standing sheet. r²SCAN+rVV10 (in TaS₂ and NbS₂, rev-vdW-DF2) relaxed the minima and paths, which the learned potential PET-MAD-S 1.6 proposed, and the other functionals are single points at its structures. The barriers are unchecked, as we found no measured one for a metal's passage through a known opening. Against related measurements, mostly on supported sheets or bulk crystals, r²SCAN+rVV10 missed two of our marks. Taking a top under the free atom's energy plus 0.3 eV as passable, it gave 4 of 5 reported outcomes (3 of them inferred with DFT's help), but not the only one that was blocked, Au at bilayer silica. For K on graphene it gave a binding 46% (0.46 eV) stronger, and a height just over 7% lower, than those on graphite, against marks of 25% and 7%. It met our marks on 6 bond lengths in graphene's holes (1.2% off on average; 4 are EXAFS fits of N-doped carbon powders) and on adatoms' sites and magnetism (5 of 6 right, but not Co's site). The search can miss a lower path or minimum. A second one, with other random starts and twice the effort, moved 5 of 58 random cases' barriers by over 0.1 eV: one down by 0.4 eV (53%), and four up by 8 to 14%. Another learned potential led DFT to a barrier over 0.1 eV lower in 2 of 27 (by 4 to 5%), and to such a deeper minimum in 1 of 28 (by 7% of its binding). Cells about twice as large moved 10 barriers by 0.05 eV on average (1.5% of their mean, but 45% of the smallest), and their binding energies by up to 7%, though the cases that depend most on the k-mesh weren't among them. In 4 cases VASP, on the same structures, differed by up to 0.02 eV in the barrier (at most 8%) and up to 0.13 eV in the binding energy (29% of that one)."], "members": [{"member": "no defect", "r²SCAN+rVV10": 4.61, "HSE06+rVV10": 4.42, "rev-vdW-DF2": 5.0, "RPBE": 3.87}, {"member": "one Se vacancy in the upper face", "r²SCAN+rVV10": 6.25, "HSE06+rVV10": 6.0, "rev-vdW-DF2": 6.49, "RPBE": 5.41}], "agreement": {"margin": 0.1, "all methods": {"on_each_member's_sign": {"agree": 2, "disagree": 0}, "on_each_pair's_order": {"agree": 1, "disagree": 0}}, "HSE06+rVV10 against r²SCAN+rVV10": {"on_each_member's_sign": {"agree": 2, "disagree": 0}, "on_each_pair's_order": {"agree": 1, "disagree": 0}, "mean_difference": -0.22, "mean_absolute_difference_as_percent_of_the_mean_size": 4.1, "mean_absolute_difference_in_changes_between_members_as_percent_of_their_mean_size": 3.7}, "rev-vdW-DF2 against r²SCAN+rVV10": {"on_each_member's_sign": {"agree": 2, "disagree": 0}, "on_each_pair's_order": {"agree": 1, "disagree": 0}, "mean_difference": 0.315, "mean_absolute_difference_as_percent_of_the_mean_size": 5.8, "mean_absolute_difference_in_changes_between_members_as_percent_of_their_mean_size": 9.1}, "RPBE against r²SCAN+rVV10": {"on_each_member's_sign": {"agree": 2, "disagree": 0}, "on_each_pair's_order": {"agree": 1, "disagree": 0}, "mean_difference": -0.79, "mean_absolute_difference_as_percent_of_the_mean_size": 14.5, "mean_absolute_difference_in_changes_between_members_as_percent_of_their_mean_size": 6.1}}}]}